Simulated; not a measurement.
{"title": "Selective deposition: Ru(tmm)(CO)₃ [tricarbonyl(trimethylenemethane)ruthenium] on a layer of the inhibitor SiMe₂(NMe₂)₂ [bis(dimethylamino)dimethylsilane] on amorphous HfO₂ with 6.7 OH per nm²", "layer": {"each_molecule_binds_by": "SiMe₂(NMe₂)₂ + H* → SiC₄H₁₂N* + C₂H₇N", "molecules_in_the_full_cell": 2, "molecules_per_nm2": 1.7, "note": "The layer is taken as given here, whether or not it would form and last at a process's temperature."}, "notation": "A star marks what is bound to the surface, and an inhibitor's group is written as its formula in square brackets.", "series": [{"series": "Selective deposition: Ru(tmm)(CO)₃ [tricarbonyl(trimethylenemethane)ruthenium] on a layer of SiMe₂(NMe₂)₂ [bis(dimethylamino)dimethylsilane] on each surface", "what_changes": "the surface"}, {"series": "Selective deposition: each precursor on a layer of SiMe₂(NMe₂)₂ [bis(dimethylamino)dimethylsilane] on amorphous HfO₂ with 6.7 OH per nm²", "what_changes": "the precursor"}, {"series": "Selective deposition: Ru(tmm)(CO)₃ [tricarbonyl(trimethylenemethane)ruthenium] on a layer of each inhibitor on amorphous HfO₂ with 6.7 OH per nm²", "what_changes": "the inhibitor"}], "method": {"slab": "The slab was cut from a glass that the learned potential PET-MAD-S 1.6 quenched from the melt, and that r²SCAN+rVV10 relaxed to zero stress. Its lower part is held, and carries three split water molecules. That potential placed the water, and annealed the slab, and r²SCAN+rVV10 then chose among several forms. Learned potentials proposed the layer's packing. For this record DFT relaxed all but the 49 held atoms of the slab's 139 (Hf₂₈Si₂C₈H₃₆N₂O₆₃), in a periodic cell of 11.05 by 10.82 Å at 92° (1.19 nm²) that is 35 Å high. Those atoms and that height are the full layer's.", "dft": "Plane-wave PAW DFT, with a cutoff of 540 eV (around which the plane waves fade out), the Γ point alone, Gaussian smearing of 0.01 eV and a dipole correction. Each gas is one molecule in a box, at the same cutoff. Structures were converged on r²SCAN+rVV10's own forces, to 0.05 eV/Å, or at worst 0.1, unless a doubt says otherwise, by our optimiser, in which a learned potential only chooses the next point. Each energy is then a single point with a search for lower electronic states, magnetic ones included. The values in HSE06-D3(BJ), optB88-vdW, rev-vdW-DF2 and ωB97M-V are such single points on r²SCAN+rVV10's structures, and not those methods' own minima or saddles.", "search": "The structures were proposed by the potential PET-MAD (PET-MAD-S 1.6, learned from r²SCAN without spin), with D3(BJ) added. For binding, the whole precursor was dropped on the layer from up to 32 starts, and the lowest were briefly annealed with the layer. A reaction's own start counts as bound too, unless the potential's way in to it has a hump that would hinder it. A lower start behind such a hump is noted, or listed as a reaction if it binds by over 1.8 eV. Each search's energies count from the lowest, in DFT, of a few forms of the layer alone, among them any lower one that it had itself made. These reactions were searched, unless a note says otherwise: the sort that is fastest on the clean face and up to two others, at the roomiest places that the layer leaves, and the likeliest of a few sorts of attack on the inhibitor. For each, the precursor was lowered into the layer from up to 32 starts, held with its bonds half made, and annealed. The lowest structures were climbed to saddles, or scanned along those bonds. Where the top was low, the precursor was also drawn back out by stages, to look for a higher point on its way in. DFT then converged the best path's top and its products, but didn't follow the path between them. A saddle has a negative curvature in DFT along the reacting bonds, and may have soft unstable motions besides. Where none was reached, the top is a structure that springs held, without the springs' energy, which can lie above or below the true saddle. Where the way in has a top too, the values are for the one whose free energy at 500 K is estimated to be higher, and each rate takes whichever is higher by its own method and temperature. A second learned potential also annealed some of the best structures, and its structure is used where DFT found that clearly lower. A lower pose or path, or another reaction altogether, may exist.", "states": "All of these are r²SCAN+rVV10's, unless a key names another method. An atom's number is its place in the cell, and a bonded neighbour is any atom within about 1.3 times the sum of the covalent radii, which at a saddle can be a mere contact. Energies count from the surface before the step, with any arriving gas far away. A slab's gap and edges are those of the whole thin slab at its k-points, surface states and underside included, so they aren't the material's own. The dipole is the whole cell's, and is positive where its positive end is on top. The room above a site is the mean distance to the inhibitors' nearest heavy atom from points 1.5, 3 and 4.5 Å above it, each counted up to 6 Å. Positions are those of the precursor and the atoms that hold it, with the vacuum along +z.", "rates": "Rates are by transition-state theory, from each named method's energies on r²SCAN+rVV10's structures, with a value for each temperature. The spread is the range of the methods' logarithms. rev-vdW-DF2 and optB88-vdW are close kin, so their agreement shows little. Gases are ideal, with their translation, rigid rotation, symmetry number and spin. Calculated vibrations are r²SCAN+rVV10's harmonic ones, of the whole molecule and of the surface's light atoms that it engages. A small imaginary one counts as real, and any under 50 cm⁻¹ is raised to that. Estimated vibrations come from a rule of ours, which turns a gas's rigid motions into soft vibrations and is fitted to calculated ones, so their prefactors are only typical ones. On 919 calculated states, most of them outside that fit, it misses the free energy's thermal part by 12% on average (about 13-fold in a rate at 280 °C), and by far more with bulky ligands, so it's shifted to match a like calculated state where there is one. For a bulky precursor that is bonded or reacting on an insulator's layer, that shift instead comes from fits of ours to how tightly its structure is held, made on about 4,000 calculated states. With each face left out in turn, they miss those states' thermal part by 5% on average (about threefold in a rate at 250 °C). They're less sure in the most crowded states, and at a top that is no saddle. Every site is taken to cover 0.2 nm², to match the calculated one, to ignore its neighbours and to trap each molecule that strikes it while it's empty. Desorption follows from that by detailed balance. “At once” marks a constant over kT/h, about 10¹³ s⁻¹, where this theory fails and no spread is given. A reaction's rate is how fast an unreacted site is converted for good, if that were its only reaction. A product can fall back until its by-product leaves, or until a further step uses it up, which is assumed to take a second. Only the time that a site spends unreacted is counted, so a rate can exceed that step's. The rate includes the wait for a molecule, so it can't exceed the collisions, and methods that all reach that limit may still differ on the barrier. Tunnelling, other conformers and a weakly bound molecule's free gliding are left out, so the spread isn't the whole error. These are single steps on an ideal face, and not rates of growth."}, "known_errors": ["This method's transition states missed our check against measurements: r²SCAN+rVV10 put 18 of 19, mostly of small molecules on silicon and metals, lower against the gas than experiments do, and was off by 0.38 eV on average (76% of their mean size, or 3.7 decades in a rate at 250 °C), and rev-vdW-DF2 by 0.30 eV (59%). A second check judged r²SCAN+rVV10's mean errors by pass marks that we fixed beforehand. Its measurements are mostly of small molecules, and its desorptions mostly of weakly bound ones, near 200 K. The 55 free-energy barriers to desorption from metals were 22% off, mostly too high, which passes, but is no better than guessing one value for all (rev-vdW-DF2 was 30% off, mostly too low, and misses). Without Au and Ag r²SCAN+rVV10's error is 32%, which would miss. The 31 on bare oxides and graphite were 18% off, which passes (rev-vdW-DF2 was 29% off, and misses). The 20 prefactors of desorption were 1.5 decades off, mostly too high, which only just passes, but is no better than guessing one value for all. The 16 free-energy barriers to a first reaction on metals were 26% off, mostly too low, which misses (rev-vdW-DF2 was 26% off, mostly too low, and misses). The 14 free-energy barriers to a layer's decomposition on metals were 51% off, mostly too high, which misses, and is no better than guessing one value for all (rev-vdW-DF2 was 50% off, and misses). The worst was four times too high, in a perfect layer that left its fragments no free site, and 3 more layers gave no value. The 10 chances that a precursor reacts at a collision were 4.2 decades off, too high in 8, which misses, and is no better than guessing one value for all (rev-vdW-DF2 was 4.0 decades off, too high in 8, and misses). About half of those references are our estimates from the dose that saturates a face, whereas the calculation is for its best site. The 12 chances that H₂ or CH₄ reacts at a collision with a metal were 1.6 decades off, too high in 12, which passes (rev-vdW-DF2 was 1.0 decades off, too high in 10, and passes). The 43 full layers' densities were 27% off, which misses. On metals the outcome was right for 42 of 43 molecules that react on heating, and 18 of 27 that leave whole, which misses. Another 5 of its slowest cases hadn't ended. No rate was checked for a precursor of Mo, Ru or Hf, on a native oxide, or for any precursor on a layer.", "The layer is one packing in a small periodic cell, on an ideal slab, and a missing molecule repeats in every cell. A real layer has a range of gaps, and boundaries and dirt, and can spread aside to make room. A co-reactant can also change it, as by hydrolysing a silane's remaining ligands. So these numbers don't say whether a real film grows. No barrier in a layer has been checked against a measurement.", "Forty cases on layers were searched again, from another seed and with twice the effort. In r²SCAN+rVV10, 76 bound states moved by 0.06 eV on average (5% of the binding), and three were lower by 0.2 to 0.9 eV. 126 reactions' tops moved by 0.15 eV (13% of their mean distance from the gas's level): 12 were lower by 0.2 to 1.3 eV, and 14 higher by 0.2 to 1.0. So the fastest rate at 250 °C moved over a hundredfold on 17 of 75 faces. Both searches share their potentials and their rules for sites, and can miss the same path.", "Outside the rates, energies are electronic ones, extrapolated to no smearing, with no zero-point, thermal or entropy terms and no spin–orbit coupling. They hold for this slab and coverage, and the slab's size wasn't varied for this case.", "These are calculated steps on ideal slabs, and no forecast of whether or where a film grows, even where the methods agree. A rule that we built on such steps called 22 of 50 published cases of selective deposition rightly (44%), where always saying “no selectivity” gets 25."], "doubts": ["This is one patch of 1.2 nm² of one glass, whose sites differ from each other and from other patches'."], "on_the_full_layer": {"the_layer_alone": {"room_above_the_roomiest_site_Å": 3.7, "gap_eV": {"r²SCAN+rVV10": 4.33, "HSE06-D3(BJ)": 5.31}, "band_edges_from_the_vacuum_eV": {"r²SCAN+rVV10": {"highest_filled": -5.4, "lowest_empty": -1.07}, "HSE06-D3(BJ)": {"highest_filled": -6.08, "lowest_empty": -0.78}}, "dipole_e_Å": 0.68}, "binding": {"value": {"quantity": "adsorption energy of the whole precursor, which is negative where it binds", "eV": {"r²SCAN+rVV10": -0.54, "HSE06-D3(BJ)": -0.61, "optB88-vdW": -0.7, "rev-vdW-DF2": -0.39, "ωB97M-V": -0.63}, "agreement": "The slab's 5 methods with dispersion agree on the sign, and span 0.31 eV, or 57% of r²SCAN+rVV10's value."}, "held_by": "no bond or hydrogen bond, going by distances", "shortest_distances_Å": {"its H to the face's Hf": 3.22}, "height_of_its_Ru_above_the_undisturbed_layer's_highest_heavy_atom_Å": 0.1, "bader_charge_of_the_bound_molecule_e": -0.02}, "reactions": [{"sort": "loss of its CO to the gas", "equation": "Ru(tmm)(CO)₃ → Ru(tmm)(CO)₂* + CO", "outcome": "DFT converged a saddle, which in the learned potential leads from the whole precursor to the products. On the way in between the inhibitors, the potential found no hump that lay above both its own top of the reaction and a level 1.1 eV under the gas.", "values": [{"quantity": "energy of the saddle, from the layer and the gas apart", "eV": {"r²SCAN+rVV10": 1.48, "HSE06-D3(BJ)": 1.38, "optB88-vdW": 1.26, "rev-vdW-DF2": 1.72, "ωB97M-V": 1.06}, "agreement": "The slab's 5 methods with dispersion agree on the sign, and span 0.66 eV, or 45% of r²SCAN+rVV10's value."}, {"quantity": "barrier, from the bound precursor to the saddle", "eV": {"r²SCAN+rVV10": 2.02, "HSE06-D3(BJ)": 2.0, "optB88-vdW": 1.96, "rev-vdW-DF2": 2.12, "ωB97M-V": 1.7}, "agreement": "The slab's 5 methods with dispersion span 0.42 eV, or 21% of r²SCAN+rVV10's value."}, {"quantity": "that top less the same reaction's on the clean face, each from its own reactants apart, in its own cell and at its own best site, which needn't be the same one", "eV": {"r²SCAN+rVV10": 0.77, "HSE06-D3(BJ)": 0.67, "optB88-vdW": 0.69, "rev-vdW-DF2": 0.83, "ωB97M-V": 0.36}, "agreement": "The slab's 5 methods with dispersion agree on the sign, and span 0.47 eV, or 61% of r²SCAN+rVV10's value."}, {"quantity": "reaction energy with all the products on the surface, from the layer and the gas apart", "eV": {"r²SCAN+rVV10": 1.36, "HSE06-D3(BJ)": 1.32, "optB88-vdW": 1.19, "rev-vdW-DF2": 1.65, "ωB97M-V": 0.92}, "agreement": "The slab's 5 methods with dispersion agree on the sign, and span 0.73 eV, or 54% of r²SCAN+rVV10's value."}, {"quantity": "reaction energy with its last product in the gas, from the layer and the gas apart", "eV": {"r²SCAN+rVV10": 1.53, "HSE06-D3(BJ)": 1.39, "optB88-vdW": 1.39, "rev-vdW-DF2": 1.72, "ωB97M-V": 1.16}, "agreement": "The slab's 5 methods with dispersion agree on the sign, and span 0.56 eV, or 37% of r²SCAN+rVV10's value."}], "states": [{"state": "the reaction's top", "energy_eV": 1.48, "lengths_Å": {"Ru140–O96": 3.11, "Ru140–C153": 3.23}, "height_of_its_Ru_above_the_undisturbed_layer's_highest_heavy_atom_Å": -1.2, "bonded_neighbours_Å": {"O96": "H97 0.97, Hf55 2.18, Hf79 2.19", "Ru140": "C155 1.87, C151 1.90, C142 2.07, C143 2.12, C144 2.26, C141 2.27", "C153": "O154 1.13"}, "bader_charges_e": {"O96": -1.3, "Ru140": 0.83, "C153": 1.17}, "gap_eV": {"r²SCAN+rVV10": 2.43, "HSE06-D3(BJ)": 3.51}, "dipole_e_Å": 0.61}, {"state": "the products on the surface", "energy_eV": 1.36, "lengths_Å": {"Ru140–O96": 2.61, "Ru140–C153": 3.88}, "height_of_its_Ru_above_the_undisturbed_layer's_highest_heavy_atom_Å": -1.5, "bonded_neighbours_Å": {"O96": "H97 0.98, Hf55 2.22, Hf79 2.26", "Ru140": "C155 1.87, C151 1.89, C142 2.06, C143 2.13, C141 2.26, C144 2.27", "C153": "O154 1.13"}, "bader_charges_e": {"O96": -1.31, "Ru140": 0.85, "C153": 1.19}, "gap_eV": {"r²SCAN+rVV10": 3.05, "HSE06-D3(BJ)": 4.12}, "dipole_e_Å": 0.45}, {"state": "the surface without what leaves", "energy_eV": 1.53, "lengths_Å": {"Ru140–O96": 2.49}, "height_of_its_Ru_above_the_undisturbed_layer's_highest_heavy_atom_Å": -1.8, "bonded_neighbours_Å": {"O96": "H97 0.98, Hf55 2.20, Hf79 2.26", "Ru140": "C155 1.87, C151 1.88, C142 2.06, C143 2.14, C141 2.23, C144 2.26"}, "bader_charges_e": {"O96": -1.31, "Ru140": 0.87}, "gap_eV": {"r²SCAN+rVV10": 3.47, "HSE06-D3(BJ)": 4.46}, "dipole_e_Å": 0.36}], "positions_Å": {"the reaction's top": "Hf55 4.20 4.77 16.84; Hf79 1.88 3.32 15.16; O96 2.37 3.67 17.26; H97 1.66 4.31 17.44; Ru140 0.94 4.08 20.00; C141 -0.96 3.00 20.60; C142 0.00 3.21 21.62; C143 0.20 4.61 21.91; C144 1.20 2.46 21.55; H145 -1.05 2.01 20.16; H146 -1.85 3.61 20.58; H147 0.97 4.89 22.62; H148 -0.66 5.28 21.88; H149 2.00 2.66 22.26; H150 1.17 1.47 21.13; C151 0.25 5.59 19.07; O152 -0.19 6.57 18.66; C153 -0.47 2.58 17.52; O154 -1.47 2.10 17.29; C155 2.60 4.85 20.40; O156 3.49 5.37 20.93"}}, {"sort": "addition of the face's O–H to its tmm ligand and its Ru", "equation": "O–H* + Ru(tmm)(CO)₃ → O–Ru(CO)₃(tmm·H)*", "outcome": "DFT converged a saddle, which in the learned potential leads from the whole precursor to the products. On the way in between the inhibitors, the potential found no hump that lay above both its own top of the reaction and a level 1.1 eV under the gas.", "values": [{"quantity": "energy of the saddle, from the layer and the gas apart", "eV": {"r²SCAN+rVV10": 1.48, "HSE06-D3(BJ)": 1.63, "optB88-vdW": 1.44, "rev-vdW-DF2": 1.78, "ωB97M-V": 1.67}, "agreement": "The slab's 5 methods with dispersion agree on the sign, and span 0.34 eV, or 23% of r²SCAN+rVV10's value."}, {"quantity": "barrier, from the bound precursor to the saddle", "eV": {"r²SCAN+rVV10": 2.02, "HSE06-D3(BJ)": 2.24, "optB88-vdW": 2.14, "rev-vdW-DF2": 2.17, "ωB97M-V": 2.31}, "agreement": "The slab's 5 methods with dispersion span 0.29 eV, or 14% of r²SCAN+rVV10's value."}, {"quantity": "that top less the same reaction's on the clean face, each from its own reactants apart, in its own cell and at its own best site, which needn't be the same one", "eV": {"r²SCAN+rVV10": 1.18, "HSE06-D3(BJ)": 1.23, "optB88-vdW": 1.18, "rev-vdW-DF2": 1.25, "ωB97M-V": 1.12}, "agreement": "The slab's 5 methods with dispersion agree on the sign, and span 0.13 eV, or 11% of r²SCAN+rVV10's value."}, {"quantity": "reaction energy with all the products on the surface, from the layer and the gas apart", "eV": {"r²SCAN+rVV10": 0.98, "HSE06-D3(BJ)": 1.1, "optB88-vdW": 0.91, "rev-vdW-DF2": 1.31, "ωB97M-V": 0.96}, "agreement": "The slab's 5 methods with dispersion agree on the sign, and span 0.40 eV, or 41% of r²SCAN+rVV10's value."}], "states": [{"state": "the reaction's top", "energy_eV": 1.48, "lengths_Å": {"H100–C141": 1.3, "Ru140–O99": 2.11, "O99–H100": 1.29, "Ru140–C141": 3.21}, "height_of_its_Ru_above_the_undisturbed_layer's_highest_heavy_atom_Å": -1.9, "bonded_neighbours_Å": {"O99": "Hf71 2.04, Ru140 2.11", "H100": "C141 1.30", "Ru140": "C155 1.86, C153 1.92, C151 1.92, C143 2.23, C144 2.28, C142 2.37, O99 2.11", "C141": "H145 1.08, H146 1.09, H100 1.30, C142 1.44"}, "bader_charges_e": {"O99": -1.18, "H100": 0.38, "Ru140": 1.08, "C141": -0.21}, "gap_eV": {"r²SCAN+rVV10": 3.23, "HSE06-D3(BJ)": 4.13}, "dipole_e_Å": 0.57}, {"state": "the products on the surface", "energy_eV": 0.98, "lengths_Å": {"H100–C141": 1.09, "Ru140–O99": 2.06, "O99–H100": 2.47, "Ru140–C141": 3.24}, "height_of_its_Ru_above_the_undisturbed_layer's_highest_heavy_atom_Å": -1.9, "bonded_neighbours_Å": {"O99": "Hf71 1.94, Ru140 2.06", "H100": "C141 1.09", "Ru140": "C155 1.87, C153 1.92, C151 1.92, C143 2.24, C142 2.26, C144 2.32, O99 2.06", "C141": "H100 1.09, H146 1.09, H145 1.09, C142 1.50"}, "bader_charges_e": {"O99": -1.18, "H100": 0.09, "Ru140": 1.12, "C141": 0.03}, "gap_eV": {"r²SCAN+rVV10": 3.02, "HSE06-D3(BJ)": 4.03}, "dipole_e_Å": 0.74}]}, {"sort": "an attack at a lone pair of the inhibitor's N", "equation": "[C₄H₁₂NSi]* + Ru(tmm)(CO)₃ → [C₄H₁₂NSi]Ru(tmm)(CO)₂* + CO", "outcome": "DFT converged a saddle. On the way in between the inhibitors, the potential found no hump that lay above both its own top of the reaction and a level 1.1 eV under the gas.", "doubts": ["Its by-product was started where a simple model of dispersion holds it well, so it may bind more strongly elsewhere on the surface.", "Some of these results are doubtful; see the notes after them."], "values": [{"quantity": "energy of the saddle, from the layer and the gas apart", "eV": {"r²SCAN+rVV10": 1.56, "HSE06-D3(BJ)": 1.49, "optB88-vdW": 1.28, "rev-vdW-DF2": 1.68, "ωB97M-V": 1.25}, "agreement": "The slab's 5 methods with dispersion agree on the sign, and span 0.43 eV, or 28% of r²SCAN+rVV10's value."}, {"quantity": "barrier, from the bound precursor to the saddle", "eV": {"r²SCAN+rVV10": 2.1, "HSE06-D3(BJ)": 2.11, "optB88-vdW": 1.98, "rev-vdW-DF2": 2.07, "ωB97M-V": 1.89}, "agreement": "The slab's 5 methods with dispersion span 0.22 eV, or 10% of r²SCAN+rVV10's value."}, {"quantity": "reaction energy with all the products on the surface, from the layer and the gas apart", "eV": {"r²SCAN+rVV10": 0.94, "HSE06-D3(BJ)": 0.85, "optB88-vdW": 0.68, "rev-vdW-DF2": 1.11, "ωB97M-V": 0.52}, "agreement": "The slab's 5 methods with dispersion agree on the sign, and span 0.59 eV, or 63% of r²SCAN+rVV10's value."}, {"quantity": "reaction energy with its last product in the gas, from the layer and the gas apart", "eV": {"r²SCAN+rVV10": 1.12, "HSE06-D3(BJ)": 1.04, "optB88-vdW": 0.91, "rev-vdW-DF2": 1.23, "ωB97M-V": 0.72}, "agreement": "The slab's 5 methods with dispersion agree on the sign, and span 0.51 eV, or 46% of r²SCAN+rVV10's value."}], "states": [{"state": "the reaction's top", "energy_eV": 1.56, "lengths_Å": {"Ru140–N114": 3.09, "Ru140–C151": 2.91}, "height_of_its_Ru_above_the_undisturbed_layer's_highest_heavy_atom_Å": -0.6, "bonded_neighbours_Å": {"N114": "C113 1.46, C115 1.47, Si104 1.78", "Ru140": "C153 1.88, C155 1.88, C142 2.07, C144 2.14, C141 2.26, C143 2.29", "C151": "O152 1.13"}, "bader_charges_e": {"N114": -1.46, "Ru140": 0.86, "C151": 1.14}, "gap_eV": {"r²SCAN+rVV10": 2.78, "HSE06-D3(BJ)": 3.73}, "dipole_e_Å": 0.28}, {"state": "the products on the surface", "energy_eV": 0.94, "lengths_Å": {"Ru140–N114": 2.32, "Ru140–C151": 5.21}, "height_of_its_Ru_above_the_undisturbed_layer's_highest_heavy_atom_Å": -0.8, "bonded_neighbours_Å": {"N114": "C113 1.48, C115 1.48, Si104 1.82, Ru140 2.32", "Ru140": "C153 1.87, C155 1.88, C142 2.07, C144 2.18, C141 2.25, C143 2.27, N114 2.32", "C151": "O152 1.13"}, "bader_charges_e": {"N114": -1.39, "Ru140": 0.9, "C151": 1.2}, "gap_eV": {"r²SCAN+rVV10": 3.74, "HSE06-D3(BJ)": 4.84}, "dipole_e_Å": 0.15}, {"state": "the surface without what leaves", "energy_eV": 1.12, "lengths_Å": {"Ru140–N114": 2.31}, "height_of_its_Ru_above_the_undisturbed_layer's_highest_heavy_atom_Å": -0.8, "bonded_neighbours_Å": {"N114": "C113 1.48, C115 1.48, Si104 1.83, Ru140 2.31", "Ru140": "C153 1.87, C155 1.88, C142 2.07, C144 2.18, C141 2.25, C143 2.27, N114 2.31"}, "bader_charges_e": {"N114": -1.39, "Ru140": 0.91}, "gap_eV": {"r²SCAN+rVV10": 3.93, "HSE06-D3(BJ)": 4.87}, "dipole_e_Å": 0.18}], "notes_on_the_results": {"doubts": ["Its saddle wasn't followed down to the reactants and the products."]}}], "rates": {"celsius": [150, 250, 350], "gas_pressure_Pa": 10, "log10_collisions_with_a_site_per_second": [4.2, 4.2, 4.1], "the_whole_molecule": {"vibrations": "estimated", "entropy_of_adsorption_J_per_mol_K_at_250_C_and_1_bar": -184, "desorption": {"log10_rate_constant_per_second": {"r²SCAN+rVV10": [12.5, "at once", "at once"], "rev-vdW-DF2": ["at once", "at once", "at once"], "optB88-vdW": [10.5, 11.9, 12.8], "HSE06-D3(BJ)": [11.6, 12.7, "at once"], "ωB97M-V": [11.3, 12.5, "at once"]}}, "log10_share_of_sites_taken_if_it_did_not_react": {"r²SCAN+rVV10": [-8.3, -9.3, -10.0], "rev-vdW-DF2": [-10.0, -10.7, -11.1], "optB88-vdW": [-6.3, -7.7, -8.6], "HSE06-D3(BJ)": [-7.4, -8.6, -9.4], "ωB97M-V": [-7.1, -8.4, -9.2], "spread": [3.7, 3.0, 2.5]}}, "reactions": [{"equation": "Ru(tmm)(CO)₃ → Ru(tmm)(CO)₂* + CO", "vibrations": "estimated", "over_its_transition_state_from_the_bound_molecule": {"log10_prefactor_per_second_at_250_C": 12.7, "arrhenius_activation_energy_eV_at_250_C": {"r²SCAN+rVV10": 1.99, "rev-vdW-DF2": 2.09, "optB88-vdW": 1.94, "HSE06-D3(BJ)": 1.97, "ωB97M-V": 1.67}, "log10_rate_constant_per_second": {"r²SCAN+rVV10": [-11.1, -6.5, -3.4], "rev-vdW-DF2": [-12.2, -7.5, -4.2], "optB88-vdW": [-10.4, -6.0, -3.0], "HSE06-D3(BJ)": [-10.8, -6.3, -3.3], "ωB97M-V": [-7.3, -3.5, -0.9], "spread": [4.9, 4.0, 3.3]}}, "log10_reverse_rate_constant_per_second": {"r²SCAN+rVV10": [9.4, 9.7, 10.0], "rev-vdW-DF2": [10.0, 10.2, 10.4], "optB88-vdW": [10.0, 10.2, 10.4], "HSE06-D3(BJ)": [10.0, 10.3, 10.5], "ωB97M-V": [9.2, 9.6, 9.9], "spread": [0.8, 0.7, 0.6]}, "desorption_of_its_by_product": {"log10_prefactor_per_second_at_250_C": 13.6, "arrhenius_activation_energy_eV_at_250_C": {"r²SCAN+rVV10": 0.13, "optB88-vdW": 0.16, "ωB97M-V": 0.19}, "log10_rate_constant_per_second": {"r²SCAN+rVV10": [12.0, 12.4, 12.6], "rev-vdW-DF2": ["at once", "at once", "at once"], "optB88-vdW": [11.7, 12.1, 12.3], "HSE06-D3(BJ)": ["at once", "at once", "at once"], "ωB97M-V": [11.3, 11.8, 12.1]}}, "log10_chance_that_a_colliding_molecule_reacts_before_it_leaves": {"r²SCAN+rVV10": [-23.5, -20.0, -17.5], "rev-vdW-DF2": [-26.4, -22.3, -19.5], "optB88-vdW": [-20.9, -17.9, -15.8], "HSE06-D3(BJ)": [-22.4, -19.1, -16.8], "ωB97M-V": [-18.6, -16.0, -14.2], "spread": [7.8, 6.3, 5.3]}, "log10_rate_per_site_per_second_if_it_were_the_only_reaction": {"r²SCAN+rVV10": [-19.3, -15.8, -13.4], "rev-vdW-DF2": [-22.2, -18.2, -15.4], "optB88-vdW": [-16.7, -13.7, -11.6], "HSE06-D3(BJ)": [-18.2, -14.9, -12.6], "ωB97M-V": [-14.4, -11.8, -10.0], "spread": [7.8, 6.4, 5.4]}}, {"equation": "O–H* + Ru(tmm)(CO)₃ → O–Ru(CO)₃(tmm·H)*", "note": "By r²SCAN+rVV10 at 150 °C its product mostly falls back, so its rate rests on the assumed further step, and would be higher if that is quicker.", "vibrations": "estimated", "over_its_transition_state_from_the_bound_molecule": {"log10_prefactor_per_second_at_250_C": 11.2, "log10_rate_constant_per_second": {"r²SCAN+rVV10": [-11.5, -7.2, -4.2], "rev-vdW-DF2": [-13.4, -8.7, -5.5], "optB88-vdW": [-13.0, -8.4, -5.2], "HSE06-D3(BJ)": [-14.2, -9.3, -6.0], "ωB97M-V": [-15.0, -10.0, -6.6], "spread": [3.5, 2.8, 2.4]}}, "log10_rate_per_site_per_second_if_it_were_the_only_reaction": {"r²SCAN+rVV10": [-27.9, -25.5, -23.8], "rev-vdW-DF2": [-31.8, -28.6, -26.4], "optB88-vdW": [-27.1, -24.8, -23.2], "HSE06-D3(BJ)": [-29.4, -26.7, -24.8], "ωB97M-V": [-27.6, -25.3, -23.6], "spread": [4.7, 3.8, 3.2]}}, {"equation": "[C₄H₁₂NSi]* + Ru(tmm)(CO)₃ → [C₄H₁₂NSi]Ru(tmm)(CO)₂* + CO, where the inhibitor's group is in square brackets", "vibrations": "estimated", "over_its_transition_state_from_the_bound_molecule": {"log10_prefactor_per_second_at_250_C": 13.0, "log10_rate_constant_per_second": {"r²SCAN+rVV10": [-11.7, -7.0, -3.8], "rev-vdW-DF2": [-11.4, -6.7, -3.6], "optB88-vdW": [-10.3, -5.8, -2.8], "HSE06-D3(BJ)": [-11.8, -7.1, -3.8], "ωB97M-V": [-9.2, -4.9, -2.1], "spread": [2.6, 2.2, 1.7]}}, "log10_rate_per_site_per_second_if_it_were_the_only_reaction": {"r²SCAN+rVV10": [-19.9, -16.3, -13.7], "rev-vdW-DF2": [-21.4, -17.4, -14.7], "optB88-vdW": [-16.6, -13.6, -11.5], "HSE06-D3(BJ)": [-19.2, -15.6, -13.2], "ωB97M-V": [-16.3, -13.3, -11.3], "spread": [5.1, 4.1, 3.4]}}]}}, "on_the_layer_with_one_molecule_missing": {"the_layer_alone": {"room_above_the_roomiest_site_Å": 5.7, "gap_eV": {"r²SCAN+rVV10": 4.3, "HSE06-D3(BJ)": 5.3}, "band_edges_from_the_vacuum_eV": {"r²SCAN+rVV10": {"highest_filled": -5.47, "lowest_empty": -1.17}, "HSE06-D3(BJ)": {"highest_filled": -6.18, "lowest_empty": -0.87}}, "dipole_e_Å": 0.61}, "binding": {"value": {"quantity": "adsorption energy of the whole precursor, which is negative where it binds", "eV": {"r²SCAN+rVV10": -0.92, "HSE06-D3(BJ)": -1.06, "optB88-vdW": -1.05, "rev-vdW-DF2": -0.75, "ωB97M-V": -0.97}, "agreement": "The slab's 5 methods with dispersion agree on the sign, and span 0.31 eV, or 34% of r²SCAN+rVV10's value."}, "held_by": "bonding of its O to the face's Hf", "shortest_distances_Å": {"its O to the face's Hf": 2.67}, "height_of_its_Ru_above_the_undisturbed_layer's_highest_heavy_atom_Å": -1.5, "bader_charge_of_the_bound_molecule_e": -0.02}, "reactions": [{"sort": "loss of its CO to the gas", "equation": "Ru(tmm)(CO)₃ → Ru(tmm)(CO)₂* + CO", "outcome": "DFT converged a saddle, which in the learned potential leads from the whole precursor to the products. On the way in between the inhibitors, the potential found no hump that lay above both its own top of the reaction and a level 1.1 eV under the gas.", "values": [{"quantity": "energy of the saddle, from the layer and the gas apart", "eV": {"r²SCAN+rVV10": 0.81, "HSE06-D3(BJ)": 0.7, "optB88-vdW": 0.62, "rev-vdW-DF2": 1.07, "ωB97M-V": 0.75}, "agreement": "The slab's 5 methods with dispersion agree on the sign, and span 0.45 eV, or 56% of r²SCAN+rVV10's value."}, {"quantity": "barrier, from the bound precursor to the saddle", "eV": {"r²SCAN+rVV10": 1.73, "HSE06-D3(BJ)": 1.76, "optB88-vdW": 1.67, "rev-vdW-DF2": 1.82, "ωB97M-V": 1.72}, "agreement": "The slab's 5 methods with dispersion span 0.15 eV, or 9% of r²SCAN+rVV10's value."}, {"quantity": "that top less the same reaction's on the clean face, each from its own reactants apart, in its own cell and at its own best site, which needn't be the same one", "eV": {"r²SCAN+rVV10": 0.1, "HSE06-D3(BJ)": -0.01, "optB88-vdW": 0.05, "rev-vdW-DF2": 0.18, "ωB97M-V": 0.04}, "agreement": "The slab's 5 methods with dispersion lie on both sides of zero, and span 0.19 eV, or 190% of r²SCAN+rVV10's value."}, {"quantity": "reaction energy with all the products on the surface, from the layer and the gas apart", "eV": {"r²SCAN+rVV10": -0.08, "HSE06-D3(BJ)": -0.16, "optB88-vdW": -0.19, "rev-vdW-DF2": 0.23, "ωB97M-V": -0.32}, "agreement": "The slab's 5 methods with dispersion disagree on the sign, and span 0.55 eV, about a value near zero."}, {"quantity": "reaction energy with its last product in the gas, from the layer and the gas apart", "eV": {"r²SCAN+rVV10": 0.44, "HSE06-D3(BJ)": 0.28, "optB88-vdW": 0.33, "rev-vdW-DF2": 0.66, "ωB97M-V": 0.15}, "agreement": "The slab's 5 methods with dispersion agree on the sign, and span 0.51 eV, or 116% of r²SCAN+rVV10's value."}], "states": [{"state": "the reaction's top", "energy_eV": 0.81, "lengths_Å": {"Ru123–O83": 2.3, "Ru123–C136": 2.91}, "height_of_its_Ru_above_the_undisturbed_layer's_highest_heavy_atom_Å": -3.0, "bonded_neighbours_Å": {"O83": "Hf84 2.18, Hf69 2.25, Hf64 2.31, Ru123 2.30", "Ru123": "C138 1.80, C134 1.90, C126 2.13, C127 2.22, C125 2.29, O83 2.30", "C136": "O137 1.13"}, "bader_charges_e": {"O83": -1.35, "Ru123": 0.94, "C136": 1.15}, "gap_eV": {"r²SCAN+rVV10": 2.28, "HSE06-D3(BJ)": 3.01}, "dipole_e_Å": 0.33}, {"state": "the products on the surface", "energy_eV": -0.08, "lengths_Å": {"Ru123–O83": 2.27, "Ru123–C136": 4.98}, "height_of_its_Ru_above_the_undisturbed_layer's_highest_heavy_atom_Å": -3.0, "bonded_neighbours_Å": {"O83": "Hf84 2.17, Hf69 2.24, Hf64 2.34, Ru123 2.27", "Ru123": "C134 1.87, C138 1.88, C125 2.07, C126 2.17, C127 2.28, C124 2.28, O83 2.27", "C136": "O137 1.13, Hf73 2.60"}, "bader_charges_e": {"O83": -1.35, "Ru123": 0.93, "C136": 1.17}, "gap_eV": {"r²SCAN+rVV10": 3.31, "HSE06-D3(BJ)": 4.39}, "dipole_e_Å": 0.54}, {"state": "the surface without what leaves", "energy_eV": 0.44, "lengths_Å": {"Ru123–O83": 2.28}, "height_of_its_Ru_above_the_undisturbed_layer's_highest_heavy_atom_Å": -3.1, "bonded_neighbours_Å": {"O83": "Hf84 2.18, Hf69 2.24, Hf64 2.32, Ru123 2.28", "Ru123": "C134 1.87, C138 1.88, C125 2.07, C126 2.17, C127 2.28, C124 2.29, O83 2.28"}, "bader_charges_e": {"O83": -1.35, "Ru123": 0.92}, "gap_eV": {"r²SCAN+rVV10": 3.76, "HSE06-D3(BJ)": 4.71}, "dipole_e_Å": 0.45}], "positions_Å": {"the reaction's top": "Hf64 2.28 10.11 14.75; Hf69 -0.90 8.59 14.77; O83 1.00 8.63 15.96; Hf84 1.96 6.76 15.37; Ru123 0.40 8.67 18.18; C124 1.91 10.86 19.80; C125 1.65 9.53 19.90; C126 0.35 9.00 20.28; C127 2.38 8.50 19.17; H128 2.85 11.23 19.39; H129 1.22 11.60 20.20; H130 0.35 8.07 20.83; H131 -0.39 9.71 20.64; H132 2.50 7.56 19.72; H133 3.29 8.82 18.65; C134 -1.43 9.15 18.05; O135 -2.51 9.49 18.25; C136 0.12 11.48 17.46; O137 -0.48 12.40 17.76; C138 0.04 6.93 18.43; O139 -0.18 5.82 18.70"}}, {"sort": "addition of the face's O–H to its tmm ligand and its Ru", "equation": "O–H* + Ru(tmm)(CO)₃ → O–Ru(CO)₃(tmm·H)*"}, {"sort": "an attack at a lone pair of the inhibitor's N", "equation": "[C₄H₁₂NSi]* + Ru(tmm)(CO)₃ → [C₄H₁₂NSi]Ru(tmm)(CO)₂* + CO", "outcome": "DFT converged a saddle. On the way in between the inhibitors, the potential found no hump that lay above both its own top of the reaction and a level 1.1 eV under the gas.", "doubts": ["Some of these results are doubtful; see the notes after them."], "values": [{"quantity": "energy of the saddle, from the layer and the gas apart", "eV": {"r²SCAN+rVV10": 1.61, "HSE06-D3(BJ)": 1.59, "optB88-vdW": 1.36, "rev-vdW-DF2": 1.7, "ωB97M-V": 1.47}, "agreement": "The slab's 5 methods with dispersion agree on the sign, and span 0.34 eV, or 21% of r²SCAN+rVV10's value."}, {"quantity": "barrier, from the bound precursor to the saddle", "eV": {"r²SCAN+rVV10": 2.53, "HSE06-D3(BJ)": 2.65, "optB88-vdW": 2.41, "rev-vdW-DF2": 2.45, "ωB97M-V": 2.44}, "agreement": "The slab's 5 methods with dispersion span 0.24 eV, or 9% of r²SCAN+rVV10's value."}, {"quantity": "reaction energy with all the products on the surface, from the layer and the gas apart", "eV": {"r²SCAN+rVV10": 0.54, "HSE06-D3(BJ)": 0.5, "optB88-vdW": 0.37, "rev-vdW-DF2": 0.73, "ωB97M-V": 0.19}, "agreement": "The slab's 5 methods with dispersion agree on the sign, and span 0.54 eV, or 100% of r²SCAN+rVV10's value."}, {"quantity": "reaction energy with its last product in the gas, from the layer and the gas apart", "eV": {"r²SCAN+rVV10": 1.05, "HSE06-D3(BJ)": 0.97, "optB88-vdW": 0.9, "rev-vdW-DF2": 1.16, "ωB97M-V": 0.65}, "agreement": "The slab's 5 methods with dispersion agree on the sign, and span 0.51 eV, or 49% of r²SCAN+rVV10's value."}], "states": [{"state": "the reaction's top", "energy_eV": 1.61, "lengths_Å": {"Ru123–N115": 2.88, "Ru123–C134": 2.67}, "height_of_its_Ru_above_the_undisturbed_layer's_highest_heavy_atom_Å": -0.4, "bonded_neighbours_Å": {"N115": "C116 1.47, C114 1.47, Si105 1.80", "Ru123": "C136 1.87, C138 1.88, C125 2.08, C127 2.14, C124 2.29, C126 2.30", "C134": "O135 1.14"}, "bader_charges_e": {"N115": -1.41, "Ru123": 0.87, "C134": 1.09}, "gap_eV": {"r²SCAN+rVV10": 2.85, "HSE06-D3(BJ)": 3.71}, "dipole_e_Å": 0.04}, {"state": "the products on the surface", "energy_eV": 0.54, "lengths_Å": {"Ru123–N115": 2.32, "Ru123–C134": 6.08}, "height_of_its_Ru_above_the_undisturbed_layer's_highest_heavy_atom_Å": -0.5, "bonded_neighbours_Å": {"N115": "C116 1.48, C114 1.48, Si105 1.83, Ru123 2.32", "Ru123": "C136 1.87, C138 1.88, C125 2.08, C127 2.18, C124 2.27, C126 2.28, N115 2.32", "C134": "O135 1.13, Hf73 2.60"}, "bader_charges_e": {"N115": -1.39, "Ru123": 0.89, "C134": 1.17}, "gap_eV": {"r²SCAN+rVV10": 2.86, "HSE06-D3(BJ)": 3.9}, "dipole_e_Å": -0.12}, {"state": "the surface without what leaves", "energy_eV": 1.05, "lengths_Å": {"Ru123–N115": 2.32}, "height_of_its_Ru_above_the_undisturbed_layer's_highest_heavy_atom_Å": -0.5, "bonded_neighbours_Å": {"N115": "C116 1.48, C114 1.48, Si105 1.83, Ru123 2.32", "Ru123": "C136 1.87, C138 1.88, C125 2.08, C127 2.18, C124 2.27, C126 2.28, N115 2.32"}, "bader_charges_e": {"N115": -1.39, "Ru123": 0.89}, "gap_eV": {"r²SCAN+rVV10": 3.65, "HSE06-D3(BJ)": 4.56}, "dipole_e_Å": -0.17}], "notes_on_the_results": {"doubts": ["Its saddle wasn't followed down to the reactants and the products."]}}], "rates": {"celsius": [150, 250, 350], "gas_pressure_Pa": 10, "log10_collisions_with_a_site_per_second": [4.2, 4.2, 4.1], "the_whole_molecule": {"vibrations": "estimated", "entropy_of_adsorption_J_per_mol_K_at_250_C_and_1_bar": -174, "desorption": {"log10_prefactor_per_second_at_250_C": 17.1, "arrhenius_activation_energy_eV_at_250_C": {"r²SCAN+rVV10": 0.82, "rev-vdW-DF2": 0.65, "optB88-vdW": 0.95, "HSE06-D3(BJ)": 0.96, "ωB97M-V": 0.87}, "log10_rate_constant_per_second": {"r²SCAN+rVV10": [7.2, 9.1, 10.4], "rev-vdW-DF2": [9.3, 10.8, 11.8], "optB88-vdW": [5.8, 7.9, 9.4], "HSE06-D3(BJ)": [5.6, 7.8, 9.3], "ωB97M-V": [6.7, 8.7, 10.0], "spread": [3.7, 3.0, 2.5]}}, "log10_share_of_sites_taken_if_it_did_not_react": {"r²SCAN+rVV10": [-3.0, -5.0, -6.3], "rev-vdW-DF2": [-5.1, -6.6, -7.7], "optB88-vdW": [-1.6, -3.8, -5.3], "HSE06-D3(BJ)": [-1.4, -3.7, -5.2], "ωB97M-V": [-2.5, -4.5, -5.9], "spread": [3.7, 2.9, 2.5]}}, "reactions": [{"equation": "Ru(tmm)(CO)₃ → Ru(tmm)(CO)₂* + CO", "vibrations": "calculated and estimated", "over_its_transition_state_from_the_bound_molecule": {"log10_prefactor_per_second_at_250_C": 13.1, "arrhenius_activation_energy_eV_at_250_C": {"r²SCAN+rVV10": 1.7, "rev-vdW-DF2": 1.79, "optB88-vdW": 1.64, "HSE06-D3(BJ)": 1.73, "ωB97M-V": 1.69}, "log10_rate_constant_per_second": {"r²SCAN+rVV10": [-7.1, -3.3, -0.6], "rev-vdW-DF2": [-8.2, -4.2, -1.4], "optB88-vdW": [-6.4, -2.7, -0.2], "HSE06-D3(BJ)": [-7.5, -3.5, -0.9], "ωB97M-V": [-7.0, -3.2, -0.6], "spread": [1.8, 1.5, 1.2]}}, "log10_reverse_rate_constant_per_second": {"r²SCAN+rVV10": [3.5, 5.4, 6.7], "rev-vdW-DF2": [3.9, 5.8, 7.0], "optB88-vdW": [4.3, 6.1, 7.3], "HSE06-D3(BJ)": [3.7, 5.6, 6.9], "ωB97M-V": [1.3, 3.6, 5.2], "spread": [3.0, 2.5, 2.1]}, "desorption_of_its_by_product": {"log10_prefactor_per_second_at_250_C": 15.3, "arrhenius_activation_energy_eV_at_250_C": {"r²SCAN+rVV10": 0.41, "rev-vdW-DF2": 0.33, "optB88-vdW": 0.42, "HSE06-D3(BJ)": 0.35, "ωB97M-V": 0.37}, "log10_rate_constant_per_second": {"r²SCAN+rVV10": [10.3, 11.3, 11.9], "rev-vdW-DF2": [11.3, 12.1, 12.6], "optB88-vdW": [10.3, 11.2, 11.9], "HSE06-D3(BJ)": [11.1, 11.9, 12.4], "ωB97M-V": [10.8, 11.7, 12.2], "spread": [1.0, 0.9, 0.7]}}, "log10_chance_that_a_colliding_molecule_reacts_before_it_leaves": {"r²SCAN+rVV10": [-14.4, -12.4, -11.0], "rev-vdW-DF2": [-17.6, -15.0, -13.2], "optB88-vdW": [-12.2, -10.6, -9.5], "HSE06-D3(BJ)": [-13.1, -11.4, -10.2], "ωB97M-V": [-13.7, -11.9, -10.6], "spread": [5.4, 4.4, 3.7]}, "log10_rate_per_site_per_second_if_it_were_the_only_reaction": {"r²SCAN+rVV10": [-10.2, -8.2, -6.9], "rev-vdW-DF2": [-13.3, -10.8, -9.1], "optB88-vdW": [-8.0, -6.5, -5.4], "HSE06-D3(BJ)": [-8.9, -7.2, -6.0], "ωB97M-V": [-9.5, -7.7, -6.4], "spread": [5.3, 4.3, 3.7]}}, {"equation": "O–H* + Ru(tmm)(CO)₃ → O–Ru(CO)₃(tmm·H)*"}, {"equation": "[C₄H₁₂NSi]* + Ru(tmm)(CO)₃ → [C₄H₁₂NSi]Ru(tmm)(CO)₂* + CO, where the inhibitor's group is in square brackets", "vibrations": "estimated", "over_its_transition_state_from_the_bound_molecule": {"log10_prefactor_per_second_at_250_C": 12.3, "log10_rate_constant_per_second": {"r²SCAN+rVV10": [-17.8, -12.0, -8.1], "rev-vdW-DF2": [-16.7, -11.2, -7.4], "optB88-vdW": [-16.3, -10.9, -7.1], "HSE06-D3(BJ)": [-19.2, -13.2, -9.1], "ωB97M-V": [-16.6, -11.1, -7.4], "spread": [2.9, 2.3, 2.0]}}, "log10_rate_per_site_per_second_if_it_were_the_only_reaction": {"r²SCAN+rVV10": [-20.8, -17.0, -14.4], "rev-vdW-DF2": [-21.8, -17.8, -15.1], "optB88-vdW": [-17.9, -14.6, -12.4], "HSE06-D3(BJ)": [-20.6, -16.8, -14.2], "ωB97M-V": [-19.1, -15.6, -13.3], "spread": [3.9, 3.2, 2.7]}}]}}, "run_times": ["annealing of the layer with the learned potential PET-MAD and D3(BJ), 2 runs (122 to 139 atoms): 236 to 352 s each on 16 vCPUs (AMD EPYC).", "search for the precursor's poses on the layer with the learned potential PET-MAD and D3(BJ), 2 runs (139 to 156 atoms): 616 to 1,006 s each on 16 vCPUs (AMD EPYC).", "search for the precursor's reaction in the layer with the learned potential PET-MAD and D3(BJ), 6 runs (139 to 156 atoms): 1,701 to 2,991 s each on 16 vCPUs (AMD EPYC).", "r²SCAN+rVV10 relaxation of a molecule in the DFT code, with the learned potential PET-MAD choosing the steps, 2 runs (2 to 17 atoms): 14 to 42 s each on 8 vCPUs (AMD EPYC).", "r²SCAN+rVV10 single point of a molecule in the DFT code, with a search for lower electronic states, 2 runs (2 to 17 atoms): 18 to 45 s each on 8 vCPUs (AMD EPYC).", "r²SCAN+rVV10 relaxation, with the learned potential PET-MAD choosing the steps, 25 runs (122 to 156 atoms): 28 to 405 s each on 16 vCPUs (AMD EPYC, Intel Xeon).", "anneals by molecular dynamics, and relaxations with a learned potential, and not DFT, 10 runs (139 to 156 atoms): 117 to 197 s each on one shared H100.", "r²SCAN+rVV10 single point, with a search for lower electronic states, 21 runs (122 to 156 atoms): 110 to 1,309 s each on 16 vCPUs (AMD EPYC, Intel Xeon).", "r²SCAN+rVV10 search for a saddle in the DFT code, with the learned potential PET-MAD choosing the steps, 9 runs (139 to 156 atoms): 139 to 2,227 s each on 16 vCPUs (AMD EPYC, Intel Xeon).", "rev-vdW-DF2 single point, with a search for lower electronic states, 3 runs (122 to 156 atoms): 70 to 135 s each on 16 vCPUs (AMD EPYC, Intel Xeon).", "optB88-vdW single point, with a search for lower electronic states, 3 runs (122 to 156 atoms): 61 to 110 s each on 16 vCPUs (AMD EPYC, Intel Xeon).", "HSE06-D3(BJ) single point, with a search for lower electronic states, 2 runs (139 to 156 atoms): 781 to 1,740 s each on 16 vCPUs (AMD EPYC, Intel Xeon).", "ωB97M-V single point, with a search for lower electronic states, 2 runs (139 to 156 atoms): 1,744 to 2,198 s each on 16 vCPUs (AMD EPYC).", "rev-vdW-DF2 single point of a molecule in the DFT code, with a search for lower electronic states, 2 runs (2 to 17 atoms): 12 to 36 s each on 8 vCPUs (AMD EPYC).", "optB88-vdW single point of a molecule in the DFT code, with a search for lower electronic states, 2 runs (2 to 17 atoms): 10 to 38 s each on 8 vCPUs (AMD EPYC).", "HSE06-D3(BJ) single point of a molecule in the DFT code, with a search for lower electronic states (17 atoms): 16 s on one H200.", "ωB97M-V single point of a molecule in the DFT code, with a search for lower electronic states (17 atoms): 24 s on one H200.", "HSE06-D3(BJ) single point of a molecule in the DFT code, with a search for lower electronic states (2 atoms): 11 s on 8 vCPUs (AMD EPYC).", "ωB97M-V single point of a molecule in the DFT code, with a search for lower electronic states (2 atoms): 28 s on 8 vCPUs (AMD EPYC).", "rev-vdW-DF2 single points on 9 structures in the DFT code, with a search for lower electronic states, 2 runs (139 to 156 atoms): 629 to 1,159 s each on 16 vCPUs (AMD EPYC, Intel Xeon).", "optB88-vdW single points on 9 structures in the DFT code, with a search for lower electronic states, 2 runs (139 to 156 atoms): 673 to 760 s each on 16 vCPUs (AMD EPYC, Intel Xeon).", "HSE06-D3(BJ) single points on 9 structures in the DFT code, with a search for lower electronic states, 2 runs (139 to 156 atoms): 211 to 252 s each on one H100.", "ωB97M-V single points on 9 structures in the DFT code, with a search for lower electronic states, 2 runs (139 to 156 atoms): 526 to 597 s each on one H100.", "HSE06-D3(BJ) single point, with a search for lower electronic states (122 atoms): 28 s on one H100.", "ωB97M-V single point, with a search for lower electronic states (122 atoms): 52 s on one H100.", "r²SCAN+rVV10 force constants by finite differences in the DFT code, 6 runs (122 to 139 atoms): 91 to 2,199 s each on 16 vCPUs (AMD EPYC, Intel Xeon).", "r²SCAN+rVV10 force constants by finite differences in the DFT code (17 atoms): 810 s on 8 vCPUs (AMD EPYC)."]}